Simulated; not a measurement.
{"formula": "CaIBr", "space_group": "P2_1/m", "property": "effective masses", "method": {"name": "r²SCAN+rVV10 without spin–orbit coupling or phonons, as the bare bands' conductivity masses, averaged over each edge's carriers at 300 K", "program": "The DFT code and BoltzTraP2 26.3.1", "known_error": "In our tests against HSE06 with spin–orbit coupling, r²SCAN's mean masses were 8% off for the electrons of 12 semiconductors and 13% off for the holes of nine, which were mostly too light."}, "notes": ["The layers lie in the ab plane.", "A carrier's mass is the harmonic mean over directions.", "The distance to the next band is the least at one k-point, among the states within 0.1 eV of the edge.", "Spin–orbit coupling on its heavy atoms can change the masses markedly.", "Coordinates of k are in the reciprocal axes of the conventional cell.", "The remaining notes are on the crystal's structure and ground state.", "The gap of a halide in r²SCAN+rVV10 is typically 25 to 35% too narrow, by our tests.", "With spin–orbit coupling a gap in r²SCAN+rVV10 is usually too narrow, so it needn't be nearer the real one than the gap without."], "structure": {"cell": {"a": 7.525, "b": 4.351, "c": 7.359, "beta": 112.37}, "sites": [["Ca", "2e", 0.2403, 0.25, 0.4967], ["I", "2e", 0.4848, 0.25, 0.2372], ["Br", "2e", 0.9997, 0.25, 0.7257]], "relaxed_in": "r²SCAN+rVV10", "starting_structure": "a calculated one from the Alexandria database"}, "values": {"electron_mass_mₑ": 0.8, "electron_masses_by_direction_mₑ": {"at 18° from a": 0.6, "along b": 0.8, "at 18° from the normal to the ab plane": 1.2}, "electron_mass_within_layers_mₑ": 0.71, "electron_density_of_states_mass_mₑ": 1.5, "effective_density_of_conduction_states_at_300_K_per_cm3": 4.5e+19, "conduction_bottom_at": "near k = (0.5, 0.48, −0.5)", "distance_to_the_next_conduction_band_eV": 0.0, "hole_mass_mₑ": 1.2, "hole_masses_by_direction_mₑ": {"at 6° from c": 0.54, "along b": 1.9, "at 6° from the normal to the bc plane": 4.4}, "hole_mass_within_layers_mₑ": 2.3, "hole_density_of_states_mass_mₑ": 1.6, "effective_density_of_valence_states_at_300_K_per_cm3": 4.9e+19, "valence_top_at": "Γ", "distance_to_the_next_valence_band_eV": 0.07}, "ground_state": {"method": "r²SCAN+rVV10", "program": "dft", "energy_above_hull_meV_per_atom": 9, "magnetic_order": "none"}, "run_times": {"this_property": ["r²SCAN+rVV10 single point with band energies, 3 runs (6 atoms, 48 k-points): from 3 s (bands at 1 k-point) to 10 s (bands at 72 k-points) on 4 vCPUs (AMD EPYC), summing to 21 s.", "r²SCAN+rVV10 single point with band energies, 4 runs (6 atoms, 48 k-points): from 5 s (bands at 258 k-points) to 23 s (bands at 320 k-points) on 16 vCPUs, summing to 53 s.", "BoltzTraP2, band interpolation and Boltzmann transport (6 atoms, 5 bands, 610 irreducible k-points): 30 s on 4 vCPUs (Intel Xeon).", "Together these used 18 vCPU-minutes."]}}